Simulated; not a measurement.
{"formula": "Co2MnGe", "space_group": "Fm-3m", "property": "relaxed structure and ground state", "method": {"name": "r²SCAN+D4", "program": "dft", "in_general": "The crystal is relaxed with density functional theory in a plane-wave PAW code, using r²SCAN+D4, with spin. That is r²SCAN, a meta-GGA functional, with the D4 correction for dispersion forces. DFT starts from a learned potential's guess (PET-MAD or PET-OMat) where that lies near the starting structure, and from the starting structure too where the guess goes far. A few collinear magnetic orders are tried wherever a moment survives, and the relaxation keeps the starting symmetry unless such an order lowers it. All this is at 0 K, for perfectly ordered crystals, without zero-point energy, spin–orbit coupling or a Hubbard U. D4 adds an attraction between pairs of atoms, whose strength goes by their elements, their numbers of neighbours and their estimated charges, and a term for triples. For many elements the pairs' strength can change abruptly with the number of neighbours, which put steps of up to 40 meV per atom in the energies of their measured crystals as we scaled the cells. Such steps turned up with Be, Na, Mg, K, Ca, Cr, Mn, Fe, Co, Ni, Rb, Sr, Tc, Ru, Pd, In, Sn, Cs, Ba, Eu, Re, Os, Tl and Pb, though seldom with some of them. Smaller ones, of up to about 7 meV per atom, also turned up with some of the other elements, most often Mo and W.", "caveats": ["In our tests, without D4, r²SCAN made most magnetic metals' net moments too large, a few by over half. A weak moment can be several times too large, and even a large one may not be real.", "r²SCAN puts the magnetic metals Cr, Fe and Co too low in energy beside many of their compounds, so one that has been made can seem unstable, most of all where that element is among its competing phases. In our tests, the formation energies of CoSb, Co₂P, Zr₂Co, HfCo₂, FeGe, FeSi and Cr₃Si lay about 0.1 to 0.2 eV per atom above measured ones, but those of Pt's alloys with Cr or Fe (CrPt₃, FePt, FePt₃ and Fe₃Pt) lay about as far below."]}, "notes": ["r²SCAN puts the magnetic metals Cr, Fe and Co too low in energy beside many of their compounds, so one that has been made can seem unstable, most of all where that element is among its competing phases. In our tests, the formation energies of CoSb, Co₂P, Zr₂Co, HfCo₂, FeGe, FeSi and Cr₃Si lay about 0.1 to 0.2 eV per atom above measured ones, but those of Pt's alloys with Cr or Fe (CrPt₃, FePt, FePt₃ and Fe₃Pt) lay about as far below.", "In our tests, without D4, r²SCAN made most magnetic metals' net moments too large, a few by over half. A weak moment can be several times too large, and even a large one may not be real.", "The dispersion term of r²SCAN+D4 can change abruptly with an atom's number of neighbours. As we scaled measured crystals' cells, this put steps of up to 36 meV per atom in the energies of some with Mn, and of up to 9 meV per atom in the energies of some with Co. We didn't check this crystal or its elements' references for such a step. One could make its cell and energy wrong."], "values": {"volume_Å3_per_atom": 11.39, "density_g_per_cm3": 8.95, "formation_energy_eV_per_atom": -0.297, "band_gap_eV": 0.0, "magnetic_order": "ferromagnetic", "net_spin_moment_μB_per_formula_unit": 5.02, "largest_atomic_spin_moment_μB": 3.16}, "structure": {"cell": {"a": 5.669}, "sites": [["Co", "8c", 0.25, 0.25, 0.25], ["Mn", "4a", 0, 0, 0], ["Ge", "4b", 0.5, 0.5, 0.5]], "relaxed_in": "r²SCAN+D4", "starting_structure": "a calculated one from the Materials Project", "before_relaxation": {"space_group": "Fm-3m", "cell": {"a": 5.686}, "sites": [["Co", "8c", 0.25, 0.25, 0.25], ["Mn", "4a", 0, 0, 0], ["Ge", "4b", 0.5, 0.5, 0.5]]}}, "notes_on_the_results": {"notes": ["Relaxed Co₂MnGe: space group Fm-3m, 4 atoms in the primitive cell, 11.39 Å³ per atom, 8.95 g/cm³", "Neighbours: Co has 4 Ge at 2.45 Å, 4 Mn at 2.45 Å and 6 Co at 2.83 Å. Mn has 8 Co at 2.45 Å and 6 Ge at 2.83 Å. Ge has 8 Co at 2.45 Å and 6 Mn at 2.83 Å.", "Formation energy: −0.297 eV per atom, from ferromagnetic fcc Co (space group Fm-3m; r²SCAN+D4 puts this form 26 meV per atom lower than hcp Co), antiferromagnetic δ-Mn (space group Im-3m, not its usual form) and Ge (space group Fd-3m).", "Magnetism: ferromagnetic, with a net moment of 5.02 μB per formula unit (μ₀M = 1.283 T). The moments within atomic spheres, whose radii are about 0.4 of each atom's shortest bond and so grow with it, are Co 1.04, Mn 3.16, Ge −0.05 μB.", "This is the lowest state found from eight collinear starts. On the structure relaxed from parallel spins, rougher runs with fewer k-points give the states these energies in meV per Co or Mn atom, by the share of pairs that are opposed: parallel, 0; 1/4 of Co–Mn at 2.45 Å and 1/3 of Co–Co at 2.83 Å, +132; 1/4 of Co–Mn at 2.45 Å and half of Co–Co at 2.83 Å (1.2 μB on Co), +166. With each relaxed and with the full k-points, the best other state of short period lies 156 meV per Co or Mn atom higher. An order that turns over less often, as with two layers up and two down, or unevenly, as with one spin in four, lies closer to parallel spins, at +132 meV per Co or Mn atom in the rougher runs, but isn't counted as the best other state. The list leaves out further states, from +166 up.", "Band gap (r²SCAN+D4): none, so it is a metal. The density of states at the Fermi level, averaged over about 0.1 eV, is 0.30 per eV per atom. Its spin polarisation is 83%, in favour of the majority spin. It isn't a half-metal: the minority spin has a gap of 1.31 eV, but the Fermi level lies 0.10 eV below it."]}, "run_times": {"this_calculation": ["r²SCAN+D4 single point, 8 runs (spin-polarised): from 3 s (4 atoms, 9×9×9 k-mesh, light settings) to 47 s (8 atoms, 864 k-points) on 4 vCPUs, summing to 2.8 min.", "r²SCAN+D4 single point (16 atoms, 216 k-points, spin-polarised, light settings): 7 s on 16 vCPUs (AMD EPYC).", "r²SCAN+D4 relaxation (4 atoms, 9×9×9 k-mesh, spin-polarised, 4 steps): 23 s on 4 vCPUs (Intel Xeon).", "r²SCAN+D4 relaxation, 4 runs (spin-polarised): from 5 s (8 atoms, 500 k-points, 5 steps) to 8 s (8 atoms, 392 k-points, 8 steps) on 16 vCPUs (AMD EPYC), summing to 26 s.", "r²SCAN+D4 single point, 3 runs (spin-polarised, light settings): from 6 s (4 atoms, 9×9×9 k-mesh) to 94 s (8 atoms, 432 k-points) on 4 vCPUs (AMD EPYC), summing to 2.0 min.", "r²SCAN+D4 single point with band energies, 2 runs (4 atoms, 17×17×17 k-mesh, spin-polarised): 27 s (bands at 5 k-points) and 42 s (bands at 145 k-points) on 4 vCPUs (Intel Xeon).", "Together these used 34 vCPU-minutes."]}}